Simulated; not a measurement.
{"formula": "Ga2O3", "space_group": "R-3c", "property": "point defect", "of": {"defect": "Al on Ga's site"}, "method": {"name": "HSE06 supercell at one k-point, with the atoms relaxed from where r²SCAN left them after a search in PBEsol, and corrected for its size, with r²SCAN's changes of energy in a larger supercell of 190 atoms", "program": "VASP 6.6.1, with our DFT code for the band gap and the permittivities, and pydefect 0.10.1 for the correction", "known_error": "This sort of defect wasn't checked systematically, but donors' levels deeper than 0.1 eV were 0.3 eV from measured ones on average, and anion vacancies' 0.5 eV; it binds localised holes less deeply than our study in r²SCAN, by up to 2 eV in the widest gaps; those tests had no larger supercell and no relaxation in the hybrid."}, "notes": ["Charges from +2 to −2 were calculated, in a supercell of 80 atoms whose images lie 10.0 Å apart. There, at one mean-value k-point, away from Γ, VASP relaxed 23 defect structures with PBEsol, and then, with r²SCAN, the best at each charge that the defect held. A relaxation stops, often at its first step in the second functional, once it is predicted to gain under 4 meV more in the first or 8 meV in the second, and that gain is counted. One that runs out of steps may have up to 50 meV left. The size correction (after Kumagai and Oba) uses a static permittivity of 12.3 to 18.0 by axis.", "An electron that might trap itself beside it wasn't sought.", "The remaining notes are on the crystal's structure and ground state.", "The measured crystal that matches it was made under high pressure, and may be only metastable at normal pressure.", "A real form can lie above another if it is made at high pressure or temperature. DFT can also misrank two forms, as r²SCAN puts rutile above anatase, and hcp Co above bcc.", "The gap in r²SCAN is typically 20 to 30% too narrow, by our tests."], "caution": "Some of these results are doubtful; see the notes after them.", "structure": {"cell": {"a": 4.985, "c": 13.441}, "sites": [["Ga", "12c", 0, 0, 0.1446], ["O", "18e", 0.3036, 0, 0.25]], "relaxed_in": "r²SCAN", "starting_structure": "a measured one from the Crystallography Open Database"}, "values": {"stable_charges": null, "transition_levels": null}, "ground_state": {"method": "r²SCAN", "program": "our DFT code", "energy_above_hull_meV_per_atom": 18, "magnetic_order": "none"}, "notes_on_the_results": {"notes": ["VASP then relaxed the perfect cell and three of the defect's structures in HSE06, on the same lattice. The perfect cell's atoms hardly moved. The valence-band top is the perfect cell's highest level, moved by r²SCAN's step from its k-point to the true top, and the gap of 4.6 eV is HSE06's by our DFT code.", "With r²SCAN, VASP also relaxed the states that are stable or nearly so in a larger supercell, of 190 atoms whose images lie 13.3 Å apart, and corrected them likewise. That changed their energies by +0.03 eV at +2, 0.00 eV at +1 and −0.01 eV at 0. HSE06 wasn't run in that cell, and its energies at those charges are given the same changes.", "Its levels in HSE06 aren't settled, since the study in r²SCAN, with self-interaction taken out, traps a hole on it, and the hybrid binds it less than that study does, and by under 0.6 eV if at all, starting from a structure from that study.", "Counting from the valence-band top, the study from r²SCAN's energies, in the same gap, has (+1/0) at 0.75 eV. That study's energy at a charge of +1 isn't plain r²SCAN's, whose self-interaction tends to spread a carrier. The trapped hole's energy is taken from its orbital, as calculated in the same structure without that carrier.", "These further numbers aren't settled. By HSE06's own states, at +2, +1 and 0, the metastable (+1/0) lies 0.35 eV above the valence-band top, and (+2/0) lies 0.46 eV above the valence-band top.", "The remaining notes are on the crystal's structure and ground state.", "The crystal lies 18 meV per atom above another structure of this formula, a measured one (COD 2004987) in space group C2/m."]}, "run_times": {"this_property": ["Our DFT code, r²SCAN single point (10 atoms, 98 k-points): 4 s on 4 vCPUs (AMD EPYC).", "Our DFT code, HSE06 single point with band energies (10 atoms, 4×4×4 k-mesh, bands at 1 k-point): 14 s on 16 vCPUs (AMD EPYC).", "Our DFT code, r²SCAN single point with band energies (10 atoms, 6×6×6 k-mesh, bands at 4 k-points): 6 s on 4 vCPUs (AMD EPYC).", "Our DFT code, r²SCAN DFPT Γ-point phonons, permittivity and Born charges with their ground state (10 atoms, 98 k-points, 98-point k-mesh for the density and further k-points of its own for the field's response): 11 s on 16 vCPUs (AMD EPYC).", "pydefect, finite-size charge corrections, 32 runs: 2 to 3 s each on 4 vCPUs, summing to 74 s.", "Its runs, timed or not, include those on the perfect crystal, and the semilocal search for the defect's structures."]}}